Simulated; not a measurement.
{"property": "XPS core-level shifts at a defect", "host": "zinc-blende CdTe", "formula": "CdTe", "space_group": "F-43m", "defect": "an interstitial H", "symbol": "H_i(+1)", "charge": 1, "series": ["Core-level shifts of the host's atoms around an interstitial guest in zinc-blende CdTe"], "method": "Every value is calculated by DFT, and not measured, in the plane-wave PAW program VASP 6.6.1. The cell has 216 sites, on a lattice from r²SCAN in our DFT code, with one mean-value k-point, a cutoff of 320 eV and the PAW files Cd, H and Te_GW. The start is the lowest state of this charge in an earlier search of many sites, shapes and spins, in r²SCAN and HSE06. Its relaxation is in the meta-GGA r²SCAN, as a closed shell. That state's bonds, charges and core levels are used to choose at most three atoms, within 5.5 Å of the defect. On that structure, r²SCAN, the screened hybrid HSE06 and the GGA PBEsol give each one's binding energy as the difference of two total energies (ΔSCF), without and with a whole core hole. Its electron leaves the cell, the valence electrons relax, and the atoms and the other core electrons are held. The hole has no spin, and there is no spin–orbit coupling. Such an energy holds a constant of the PAW file, so only its shift is given, from a reference in the same supercell. Our own code aligns each cell with the perfect one by its far atoms' core levels, and takes out the potential of a charged defect's images, as Kumagai and Oba's point charges (Phys. Rev. B 89, 195205) in the crystal's calculated static permittivity. Bader charges are from critic2, with the smooth valence density summed in the whole density's basins, so they can differ from all-electron ones. The warm-ups start from neutral atoms' density, which in a charged cell draws a harmless warning from VASP's mixer (BRMIX).", "definitions": "A positive shift is to a higher binding energy. It's that between two peaks of one sample, with one Fermi level, in the limit of few defects. A defect that moves the Fermi level also moves all the peaks together, which isn't counted. A charged defect's own potential is counted, with no screening by free carriers or by a nearby defect of the other sign. The initial-state part is from the Kohn–Sham core level in the ground state, and the screening part is the rest, which is negative where the electrons screen the hole better than at the reference. The final state is the one that an SCF with a closed shell reached, and there are no satellites, widths or intensities. Few atoms lie beside a dilute defect, so a shift doesn't show that its peak could be seen. A small v is a vacancy.", "lab_check": "This method missed its lab check, whose mark was a mean miss of 25%. On 36 shifts of a host's atom with one or two known bonds changed, r²SCAN's mean miss was 0.63 eV, or 56% of the measured shifts' mean size (59% in HSE06 and 52% in PBEsol). Of the 34 that were measured at 0.3 eV or more, it gave 33 the right sign and 1 almost no shift, but it gave the smaller shift of Si–H in silicon the wrong sign. All are lines of O, C, Si, Ge or As, so no metal's line was checked, and none was measured at a lone defect in a bulk crystal. They are of the same bond at a surface, at an interface or in a film, where its strain, screening and charge differ. Our shift was too large in 13 of the 14 where our defect was charged (mostly O–H), and too small in 15 of the 22 where it was neutral. On 6 shifts between two forms of a guest, mostly in heavily doped or implanted samples, r²SCAN's mean miss was 2.55 eV (89%), with every sign right. Most of that miss is from two shifts in SiO₂ between forms of opposite charge, which it made about 2.5 times too large.", "known_error": "In our tests in r²SCAN, a cell about twice as large moved 35 shifts at 16 charged defects by a mean 0.02 eV (1.5% of their mean size) and at most 0.08, and 12 shifts at 6 neutral ones by a mean 0.04 eV (6%) and at most 0.15, at a deep defect in silicon. A cutoff of 600 eV with harder PAW files for the light elements moved 20 shifts by a mean 0.01 eV (0.7%). Like atoms' core levels in the perfect cells differ by up to 0.04 eV, and mostly by under 0.01, so a shift of under 0.1 eV means little. Searching 61 defects again, with three times the random moves, found a lower state at 7 of their 183 stable charges (4%).", "notes": ["H has no core level."], "lines": [{"line": "Te 3d", "atom": "Te2", "which": "a Te that is bonded to H, and is on or near a site of its own, 1.7 Å from the nearest part of the defect", "neighbours_in_r²SCAN": "1 H at 1.67 Å and 3 Cd at 2.93 to 2.94 Å", "Bader_charge_in_r²SCAN_e": -0.09, "against": "the line of Te in the perfect crystal", "shift_eV": {"r²SCAN": 1.3, "HSE06": 1.34, "PBEsol": 1.11}, "agreement_between_methods": "The three methods agree on the sign. They span 0.23 eV, or 18% of their mean size.", "parts_in_r²SCAN_eV": {"initial_state": 1.02, "screening": 0.28}, "alignment_and_images_included_in_r²SCAN_eV": 0.19, "reference_sites_in_r²SCAN": [{"neighbours": "4 Cd at 2.84 Å", "Bader_charge_e": -0.6}]}, {"line": "Cd 3d", "atom": "Cd3", "which": "the Cd whose bonds the defect changes most, or one of several such, which is on or near a site of its own, 2.4 Å from the nearest part of the defect", "neighbours_in_r²SCAN": "3 Te at 2.77 Å", "Bader_charge_in_r²SCAN_e": 0.57, "against": "the line of Cd in the perfect crystal", "shift_eV": {"r²SCAN": 0.72, "HSE06": 0.74, "PBEsol": 0.67}, "agreement_between_methods": "The three methods agree on the sign. They span 0.07 eV, or 10% of their mean size.", "parts_in_r²SCAN_eV": {"initial_state": 0.7, "screening": 0.02}, "alignment_and_images_included_in_r²SCAN_eV": 0.19, "reference_sites_in_r²SCAN": [{"neighbours": "4 Te at 2.84 Å", "Bader_charge_e": 0.6}]}], "structure_in_r²SCAN": {"shape": "One H lies between the sites, with 1 Te at 1.67 Å. Of the host's other atoms, these have drawn apart: Te–Cd from 2.84 to 4.04 Å.", "largest_force_eV_per_Å": 0.02, "triplet_above_the_closed_shell_at_this_structure_and_k_point_eV": 1.66, "nearest_and_most_shifted_atoms": {"columns": "atom, x, y and z (Å from the defect's middle), Bader charge (e), and initial-state shift (eV; Cd 3d and Te 3d) from its own site in the perfect crystal, or for one of the defect's own atoms from its reference", "rows": ["H1 0.000 0.000 0.000 -0.22 –", "Te2 -0.966 -0.962 0.968 -0.09 +1.02", "Cd3 1.366 1.374 -1.367 +0.57 +0.70", "Cd4 -2.479 -2.472 -1.044 +0.59 +0.37", "Cd5 1.046 -2.472 2.479 +0.59 +0.37", "Cd6 -2.478 1.053 2.478 +0.59 +0.37", "Te7 2.627 -0.742 -2.625 -0.58 +0.38", "Te8 -0.749 2.634 -2.626 -0.58 +0.38", "Te9 2.627 2.633 0.749 -0.58 +0.38", "Te10 -0.691 -3.992 -2.589 -0.59 +0.28", "Te11 2.590 -3.993 0.692 -0.59 +0.28", "Te12 -3.999 -0.685 -2.589 -0.59 +0.27", "Te13 2.590 -0.685 4.000 -0.59 +0.28", "Te14 -0.690 2.596 3.999 -0.59 +0.28", "Te15 -3.999 2.596 0.691 -0.59 +0.28", "Cd16 0.905 -2.344 -4.260 +0.60 +0.27"]}, "primitive_cell_Å": ["3.2787 -3.2787 0.0000", "-3.2787 0.0000 -3.2787", "3.2787 3.2787 0.0000"], "supercell_matrix": [[-3, -6, -3], [-3, 0, 3], [-3, 0, -3]], "nearest_image_Å": 19.7}, "run_times": ["r²SCAN relaxation in VASP, with core levels and a triplet's single point (217 atoms): 3,732 s on 16 vCPUs (Intel Xeon).", "r²SCAN relaxation of the perfect cell in VASP, with core levels (216 atoms): 1,719 s on 16 vCPUs (AMD EPYC).", "r²SCAN single point in VASP, and its Bader charges in critic2, 2 runs (216 to 217 atoms): 1,378 to 2,111 s each on 16 vCPUs (AMD EPYC, Intel Xeon).", "r²SCAN single points without a core hole and with each, in VASP, from a semilocal warm-up, 3 runs (216 to 217 atoms): 1,744 to 4,147 s each on 16 vCPUs (AMD EPYC, Intel Xeon).", "HSE06 single point without a core hole, in VASP, from a semilocal warm-up, 2 runs (216 to 217 atoms): 5,128 to 5,432 s each on 16 vCPUs (Intel Xeon).", "HSE06 single point with a core hole, in VASP, from a semilocal warm-up, 4 runs (216 to 217 atoms): 4,794 to 8,454 s each on 16 vCPUs (AMD EPYC, Intel Xeon).", "PBEsol single points without a core hole and with each, in VASP, from a semilocal warm-up, 3 runs (216 to 217 atoms): 1,318 to 1,959 s each on 16 vCPUs (AMD EPYC, Intel Xeon).", "PBEsol single point without a core hole, in VASP, from a semilocal warm-up (216 atoms): 646 s on 16 vCPUs (Intel Xeon)."]}